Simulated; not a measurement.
{"formula": "Bi4O5F2", "space_group": "P-1", "property": "band gap", "method": {"name": "HSE06, without phonons or spin–orbit coupling, but for the values that name the coupling", "program": "dft", "known_error": "In our tests on 56 compounds of Tl, Pb or Bi, HSE06 without spin–orbit coupling missed the measured gap by 0.5 eV on average, and was usually too wide."}, "notes": ["HSE06's band edges were sought on its k-mesh, at points where the ground state's bands lie at or near their edges, and where its own levels pointed to a narrower gap. So a place that symmetry doesn't fix is usually taken from those bands, and is only rough.", "The change that spin–orbit coupling makes to the gap is from HSE06 made self-consistent with it.", "In our tests on 16 gaps under 4 eV, HSE06 with the coupling was 0.2 eV narrower than measured on average, and it can be 1 eV narrower in an ionic crystal.", "Coordinates of k are in the reciprocal axes of the conventional cell."], "caution": "The crystal's structure or ground state is in some doubt; see the notes after the results.", "structure": {"cell": {"a": 5.459, "b": 5.768, "c": 7.121, "alpha": 109.94, "beta": 104.94, "gamma": 100.95}, "sites": [["Bi", "2i", 0.0893, 0.8445, 0.2367], ["Bi", "2i", 0.4618, 0.5796, 0.7796], ["O", "1a", 0, 0, 0], ["O", "2i", 0.2386, 0.191, 0.6328], ["O", "2i", 0.2495, 0.5142, 0.0063], ["F", "2i", 0.2629, 0.5419, 0.4017]], "relaxed_in": "r²SCAN", "starting_structure": "a calculated one from the Alexandria database"}, "values": {"band_gap_eV": 3.5, "gap_type": "indirect", "valence_top_at": "zone-boundary point k = (0.5, −0.5, 0)", "conduction_bottom_at": "near k = (−0.49, 0.47, 0.45)", "least_direct_gap_eV": 3.8, "least_direct_gap_at": "near k = (−0.44, 0.48, 0.13)", "band_gap_with_spin_orbit_eV": 3.06, "least_direct_gap_with_spin_orbit_eV": 3.3}, "ground_state": {"method": "r²SCAN", "program": "dft", "energy_above_hull_meV_per_atom": 95, "band_gap_eV": 2.87, "band_gap_with_spin_orbit_eV": 2.44, "magnetic_order": "none"}, "notes_on_the_results": {"notes": ["The remaining notes are on the crystal's structure and ground state.", "Another structure of this formula, one from the Materials Project in space group P2_1, lies 73 meV per atom below the crystal."]}, "run_times": {"this_property": ["HSE06 single point with band energies, 2 runs (11 atoms): 19 s (48 k-points, bands at 5 k-points) and 19 s (3×3×3 k-mesh, bands at 4 k-points) on 16 vCPUs (Intel Xeon).", "HSE06+SOC single point with band energies (11 atoms, 3×3×3 k-mesh, bands at 4 k-points): 2.3 min on 16 vCPUs (Intel Xeon).", "Together these used 46 vCPU-minutes."]}}